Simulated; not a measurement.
{"title": "First ligand exchange, on α-cristobalite SiO₂(101) with 4.9 single silanols per nm²: SiMe₃(NEt₂) binds at O–H and loses NEt₂ as HNEt₂", "sort": "first ligand exchange", "process": "Steps of this sort occur in an inhibitor's adsorption for area-selective deposition. These molecules and this surface are one of many combinations that were calculated for comparison, and need not be a working process.", "equation": "O–H* + SiMe₃(NEt₂) → O–SiMe₃* + HNEt₂", "notation": "A star marks what is bound to the surface. Me is methyl and NEt₂ is diethylamido.", "surface": "α-cristobalite SiO₂(101) with 4.9 single silanols per nm²", "molecules": ["SiMe₃(NEt₂), (diethylamino)trimethylsilane", "HNEt₂, diethylamine"], "series": [{"series": "on several surfaces: SiMe₃(NEt₂) binds at X–H and loses NEt₂ as HNEt₂", "what_changes": "the surface", "here": "α-cristobalite SiO₂(101) with 4.9 single silanols per nm²"}, {"series": "on α-cristobalite SiO₂(101) with 4.9 single silanols per nm²: SiMe₃L binds at O–H and loses L as HL", "what_changes": "the ligand L", "here": "NEt₂"}, {"series": "on α-cristobalite SiO₂(101) with 4.9 single silanols per nm²: a precursor of Si binds at O–H and loses NEt₂ as HNEt₂", "what_changes": "the rest of the precursor", "here": "SiMe₃(NEt₂)"}, {"series": "on α-cristobalite SiO₂(101) with 4.9 single silanols per nm²: SiMe₃(NEt₂) binds at O–H and loses L as HL", "what_changes": "which ligand L reacts", "here": "NEt₂"}], "method": {"slab": "The slab was cut from the bulk crystal, with two sheets of tetrahedra. Its lowest layers are held at the bulk's places, and their cut bonds are capped with H. Its top was annealed with the learned potential PET-MAD-S 1.6, and r²SCAN+rVV10 then chose among several forms. The cell has r²SCAN+rVV10's own lattice constants. For this record DFT relaxed all but the 40 held atoms of the slab's 112 (Si₃₂H₁₆O₆₄), in a periodic cell of 12.86 by 12.86 Å at 99° (1.63 nm²) that is 27.5 Å high.", "dft": "Plane-wave PAW DFT in our DFT code, with a cutoff of 540 eV (around which the plane waves fade out), the Γ point alone, Gaussian smearing of 0.01 eV and a dipole correction. Each gas is one molecule in a box, at the same cutoff. Structures were converged on r²SCAN+rVV10's own forces, to 0.03 eV/Å unless a doubt says otherwise, by our optimiser, in which a learned potential only chooses the next point. Each energy is then a single point with a search for lower electronic states, magnetic ones included. The values in HSE06-D3(BJ), rev-vdW-DF2, RPBE and ωB97M-V are such single points on r²SCAN+rVV10's structures, and not those methods' own minima or saddles. RPBE has no dispersion term, so can put a state that dispersion binds, as it does a large adsorbed molecule, far too high.", "search": "Paths were searched with the potential PET-MAD (PET-MAD-S 1.6, learned from r²SCAN without spin), with D3(BJ) added. From 4 choices of reacting atoms it relaxed 248 poses with the bonds half made, tried to climb from 33 of them to saddles, and drove the bonds from 20 other starts, and found 28 paths, repeats included. The choices were of these sorts: at an OH bonded to one Si, with that group's own hydrogen; at an OH bonded to one Si, whose proton is passed on by an OH bonded to one Si. A second learned potential made 179 further searches for saddles and relaxed 200 poses of the adsorbed gas. 8 of the lowest paths were then tried in DFT. The record gives one that runs downhill from the gas if there is one, and otherwise the lowest, preferring those without side reactions. Each saddle has a negative curvature in DFT, and was followed down on both sides. A lower path, or another reaction altogether, may exist. Any barrier between the gas and the path's start wasn't searched for in DFT.", "clusters": "A value “on a cluster” is the slab's in ωB97M-V, plus the named method's less ωB97M-V's on C7H23NOSi2, which is cut from each structure around the reacting atoms, with H on its 3 cut bonds. A gas is its own cluster. Those runs are our DFT code's, all-electron and scalar-relativistic, with the functionals in x2c-TZVPPall with added diffuse functions, and with no counterpoise correction. CCSD(T) is on restricted Hartree–Fock orbitals, with a frozen core and frozen natural orbitals, in x2c-TZVPPall, and MP2 adds the step to x2c-QZVPPall with diffuse functions, without extrapolating. Whatever the cluster leaves out, such as most of a molecule's binding by dispersion, stays the hybrid's. As a test of the cut, the change from r²SCAN+rVV10 to ωB97M-V in the reaction energy differs by 0.04 eV between cluster and slab, or 4% of that value.", "zero_point_terms": "They are harmonic, from the vibrations of 10 atoms at and around the reacting bonds, with all the others held. Each is for r²SCAN+rVV10's own states, and needn't suit a method whose value is between others. None is given for a value whose free molecule isn't wholly among those atoms.", "warnings": "The optimiser's points go through the program's interface for dynamics, which can warn of a trajectory's energy whenever the search jumps to an unrelated structure. A real change of electronic state at a given structure shows against its single point, and is then listed as a doubt."}, "known_errors": ["This sort of step missed our check against measurements. Against 4 measured apparent activation energies, of silanes with silica's OH and of water with Al–CH₃, with zero-point terms added, r²SCAN+rVV10 was off by 0.27 eV on average (31% of their mean size), and too low in 2. On the same structures the error was 0.26 eV (30%) in HSE06-D3(BJ), 0.28 eV (33%) in rev-vdW-DF2, 0.48 eV (56%) in RPBE. Of 5 differences over 0.3 eV between those cases, r²SCAN+rVV10 had the right sign in 3, and was off by 0.45 eV (55%) on average. One reference was measured in supercritical CO₂, and one is our slope through two measured rates. No barrier of a metal precursor, or on a nitride, was checked. As a rough test of energies, one molecule's ligand exchanges in r²SCAN+rVV10 released this share of a whole cycle's measured heat, which includes the film's condensation: 72% for Al₂O₃.", "In 97 random steps of this kind, searched with one potential, a second search with twice the tries found a path more than 0.1 eV lower, or one with no barrier, in 16, where barriers averaged 0.9 eV. Three slower ones hadn't ended, and neither search can find a mechanism that wasn't among its routes.", "On our structures, mostly of non-metals, VASP's single points repeated 133 of r²SCAN+rVV10's barriers to 0.008 eV on average (1% of their mean size), and 159 reaction energies to 0.012 eV (1%). A finer k-mesh moved such values by under 0.01 eV on average (under 1%), and by 0.17 eV at most.", "Energies are electronic ones, extrapolated to no smearing, with no zero-point, thermal or entropy terms and no spin–orbit coupling. They hold for this slab and coverage, and the slab's size wasn't varied for this case."], "doubts": ["Some of these results are doubtful; see the notes after them."], "reacting_bonds": {"site_and_mechanism": "at an OH bonded to one Si, with that group's own hydrogen", "bonds_to_form": ["H102–N128", "Si113–O98"], "bonds_to_break": ["O98–H102"], "bonds_free_to_break_or_stay": ["Si113–N128"]}, "outcome": "Two saddles were found on the path.", "values": [{"quantity": "barrier, for a part of the step", "definition": "The energy of saddle 2 less that of the adsorbed complex. It's the path's largest rise from a minimum to a later saddle. The path itself starts 0.08 eV above the latter, and no barrier between those two was calculated.", "eV": {"r²SCAN+rVV10": 0.6, "CCSD(T) on a cluster": 0.56, "HSE06-D3(BJ)": 0.64, "rev-vdW-DF2": 0.69, "RPBE": 0.89, "ωB97M-V": 0.54}, "agreement": "The slab's 4 methods with dispersion span 0.15 eV, or 25% of r²SCAN+rVV10's value.", "zero_point_term_to_add_eV": {"r²SCAN+rVV10": 0.05}}, {"quantity": "saddle's energy from the gas, for a part of the step", "definition": "The energy of saddle 2 less that of the reactants apart. It's negative where the saddle lies below the gas's level.", "eV": {"r²SCAN+rVV10": -0.42, "CCSD(T) on a cluster": -0.43, "HSE06-D3(BJ)": -0.4, "rev-vdW-DF2": -0.24, "RPBE": 1.1, "ωB97M-V": -0.45}, "agreement": "The slab's 4 methods with dispersion agree on the sign, and span 0.21 eV, or 50% of r²SCAN+rVV10's value. RPBE, without dispersion, has the opposite sign to r²SCAN+rVV10."}, {"quantity": "reverse barrier, for a part of the step", "definition": "The energy of saddle 2 less that of the path's end. It's the largest such rise on the way back from the path's end.", "eV": {"r²SCAN+rVV10": 1.03, "CCSD(T) on a cluster": 1.06, "HSE06-D3(BJ)": 1.15, "rev-vdW-DF2": 1.08, "RPBE": 1.6, "ωB97M-V": 1.03}, "agreement": "The slab's 4 methods with dispersion span 0.12 eV, or 12% of r²SCAN+rVV10's value.", "zero_point_term_to_add_eV": {"r²SCAN+rVV10": -0.02}}, {"quantity": "largest rise", "definition": "Each method's own largest rise from one state to a later one, between the reactants and the products, among the states that it calculated. In r²SCAN+rVV10 it's from the adsorbed complex to saddle 2.", "eV": {"r²SCAN+rVV10": 0.6, "CCSD(T) on a cluster": 0.56, "HSE06-D3(BJ)": 0.64, "rev-vdW-DF2": 0.69, "RPBE": 1.1, "ωB97M-V": 0.54}, "agreement": "The slab's 4 methods with dispersion span 0.15 eV, or 25% of r²SCAN+rVV10's value.", "zero_point_term_to_add_eV": {"r²SCAN+rVV10": 0.05}}, {"quantity": "adsorption energy", "definition": "The energy of the adsorbed complex less that of the reactants apart. It's negative where the gas binds, before it reacts. Only places near the reacting sites were searched.", "eV": {"r²SCAN+rVV10": -1.02, "CCSD(T) on a cluster": -0.99, "HSE06-D3(BJ)": -1.03, "rev-vdW-DF2": -0.94, "RPBE": 0.21, "ωB97M-V": -0.99}, "agreement": "The slab's 4 methods with dispersion agree on the sign, and span 0.09 eV, or 9% of r²SCAN+rVV10's value. RPBE, without dispersion, has the opposite sign to r²SCAN+rVV10."}, {"quantity": "reaction energy", "definition": "The energy of the products apart less that of the reactants apart. It's negative where the step releases energy. The surface after was relaxed from this path's end, and may not be in its lowest form.", "eV": {"r²SCAN+rVV10": -1.06, "CCSD(T) on a cluster": -1.06, "HSE06-D3(BJ)": -1.12, "rev-vdW-DF2": -0.97, "RPBE": -0.76, "ωB97M-V": -1.05}, "agreement": "The slab's 4 methods with dispersion agree on the sign, and span 0.15 eV, or 14% of r²SCAN+rVV10's value. RPBE, without dispersion, has the same sign as r²SCAN+rVV10."}, {"quantity": "reaction energy before anything leaves", "definition": "The energy of the path's end less that of the reactants apart.", "eV": {"r²SCAN+rVV10": -1.46, "CCSD(T) on a cluster": -1.49, "HSE06-D3(BJ)": -1.55, "rev-vdW-DF2": -1.32, "RPBE": -0.5, "ωB97M-V": -1.48}, "agreement": "The slab's 4 methods with dispersion agree on the sign, and span 0.23 eV, or 16% of r²SCAN+rVV10's value. RPBE, without dispersion, has the same sign as r²SCAN+rVV10."}, {"quantity": "desorption energy of what leaves", "definition": "The energy of the products apart less that of the path's end. It includes the surface's relaxation afterwards, and no barrier to it was searched for.", "eV": {"r²SCAN+rVV10": 0.4, "CCSD(T) on a cluster": 0.43, "HSE06-D3(BJ)": 0.43, "rev-vdW-DF2": 0.35, "RPBE": -0.26, "ωB97M-V": 0.43}, "agreement": "The slab's 4 methods with dispersion agree on the sign, and span 0.08 eV, or 20% of r²SCAN+rVV10's value. RPBE, without dispersion, has the opposite sign to r²SCAN+rVV10."}], "notes": ["A separate search over sites and conformers found no product of this equation alone that lies more than 0.05 eV below this path's.", "No rate is given, since the barrier or the vibrations that were calculated don't support one."], "states": {"about": "All of these are r²SCAN+rVV10's, unless a key names another method. An atom's number is its place in the cell, and a bonded neighbour is any atom within about 1.3 times the sum of the covalent radii, which at a saddle can be a mere contact. Energies count from the surface before the step, with any arriving gas far away. An imaginary wavenumber is from DFT's curvature along a direction that the optimiser's model gave, so its size is a lower limit. Stiff vibrations are the harmonic ones above 1300 cm⁻¹, of the atoms around the reacting bonds alone. A slab's gap and edges are those of the whole thin slab at its k-points, surface states and underside included, so they aren't the material's own. Where a molecule has no bound empty level, its LUMO is a state of its box. The dipole is the whole cell's, and is positive where its positive end is on top.", "in_order": [{"state": "the surface before the step", "is": "a minimum", "lengths_Å": {"O98–H102": 0.97}, "stiff_vibrations_per_cm": [3731], "bonded_neighbours_Å": {"O98": "H102 0.97, Si74 1.63", "H102": "O98 0.97"}, "bader_charges_e": {"O98": -1.46, "H102": 0.62}, "gap_eV": {"r²SCAN+rVV10": 6.72, "HSE06-D3(BJ)": 7.77}, "band_edges_from_the_vacuum_eV": {"r²SCAN+rVV10": {"highest_filled": -8.31, "lowest_empty": -1.59}, "HSE06-D3(BJ)": {"highest_filled": -9.17, "lowest_empty": -1.4}}, "dipole_e_Å": -0.08}, {"state": "the arriving gas", "is": "a molecule of SiC₇H₁₉N", "lengths_Å": {"Si113–N128": 1.73}, "bonded_neighbours_Å": {"Si113": "N128 1.73, C122 1.87, C118 1.87, C114 1.88", "N128": "C129 1.45, C127 1.46, Si113 1.73"}, "bader_charges_e": {"Si113": 3.02, "N128": -1.53}, "homo_lumo_gap_eV": {"r²SCAN+rVV10": 4.64, "HSE06-D3(BJ)": 5.0}}, {"state": "the adsorbed complex", "is": "a minimum off the path, the lowest that was found with the gas whole, which may lie at another site", "energy_eV": -1.02, "lengths_Å": {"Si113–N128": 1.78, "N128–H102": 1.59, "Si113–H102": 2.66}, "stiff_vibrations_per_cm": [1317, 2372], "bonded_neighbours_Å": {"H102": "O98 1.04", "Si113": "N128 1.78, C114 1.86, C122 1.87, C118 1.87", "N128": "C129 1.48, C127 1.48, Si113 1.78"}, "bader_charges_e": {"H102": 0.62, "Si113": 3.0, "N128": -1.47, "sum over the atoms from the gas": 0.11}, "gap_eV": {"r²SCAN+rVV10": 4.77, "HSE06-D3(BJ)": 5.61}, "dipole_e_Å": 0.36}, {"state": "the path's start", "is": "a minimum", "energy_eV": -0.94, "lengths_Å": {"H102–N128": 1.55, "Si113–O98": 3.54, "O98–H102": 1.05, "Si113–N128": 1.79}}, {"state": "intermediate 1", "is": "a minimum", "energy_eV": -0.9, "lengths_Å": {"H102–N128": 1.18, "Si113–O98": 3.46, "O98–H102": 1.33, "Si113–N128": 1.84}}, {"state": "saddle 1", "is": "a saddle", "energy_eV": -0.51, "lengths_Å": {"H102–N128": 1.03, "Si113–O98": 2.26, "O98–H102": 1.93, "Si113–N128": 1.93}, "angles_deg": {"O98–H102–N128": 114, "Si113–N128–H102": 102, "H102–O98–Si113": 68, "N128–Si113–O98": 74}, "imaginary_wavenumber_per_cm": 82, "stiff_vibrations_per_cm": [1466, 3311], "bonded_neighbours_Å": {"O98": "Si74 1.59, Si113 2.26", "H102": "N128 1.03", "Si113": "C114 1.87, C122 1.88, C118 1.91, N128 1.93, O98 2.26", "N128": "H102 1.03, C129 1.49, C127 1.51, Si113 1.93"}, "bader_charges_e": {"O98": -1.61, "H102": 0.47, "Si113": 2.97, "N128": -1.29}, "gap_eV": {"r²SCAN+rVV10": 5.42, "HSE06-D3(BJ)": 6.17}, "dipole_e_Å": 0.7}, {"state": "intermediate 2", "is": "a minimum", "energy_eV": -0.54, "lengths_Å": {"H102–N128": 1.02, "Si113–O98": 1.95, "O98–H102": 2.08, "Si113–N128": 1.99}}, {"state": "saddle 2", "is": "a saddle", "energy_eV": -0.42, "lengths_Å": {"H102–N128": 1.02, "Si113–O98": 1.74, "O98–H102": 2.2, "Si113–N128": 2.42}, "angles_deg": {"O98–H102–N128": 98, "Si113–N128–H102": 99, "H102–O98–Si113": 89, "N128–Si113–O98": 74}, "imaginary_wavenumber_per_cm": 88, "stiff_vibrations_per_cm": [1477, 3474], "bonded_neighbours_Å": {"O98": "Si74 1.60, Si113 1.74", "H102": "N128 1.02", "Si113": "O98 1.74, C122 1.88, C114 1.89, C118 1.91", "N128": "H102 1.02, C129 1.47, C127 1.48"}, "bader_charges_e": {"O98": -1.69, "H102": 0.39, "Si113": 2.99, "N128": -1.08}, "gap_eV": {"r²SCAN+rVV10": 4.59, "HSE06-D3(BJ)": 5.38}, "dipole_e_Å": 0.26}, {"state": "the path's end", "is": "a minimum", "energy_eV": -1.46, "lengths_Å": {"H102–N128": 1.02, "Si113–O98": 1.68, "O98–H102": 3.98, "Si113–N128": 4.37}, "stiff_vibrations_per_cm": [1491, 3462], "bonded_neighbours_Å": {"O98": "Si74 1.61, Si113 1.68", "H102": "N128 1.02", "Si113": "O98 1.68, C122 1.86, C118 1.86, C114 1.86", "N128": "H102 1.02, C129 1.46, C127 1.46"}, "bader_charges_e": {"O98": -1.69, "H102": 0.36, "Si113": 3.05, "N128": -1.06}, "gap_eV": {"r²SCAN+rVV10": 3.68, "HSE06-D3(BJ)": 4.63}, "dipole_e_Å": 0.03}, {"state": "the surface after the step", "is": "a minimum", "lengths_Å": {"Si113–O98": 1.67}, "bonded_neighbours_Å": {"O98": "Si74 1.61, Si113 1.67", "Si113": "O98 1.67, C118 1.86, C114 1.86, C122 1.86"}, "bader_charges_e": {"O98": -1.69, "Si113": 3.05}, "gap_eV": {"r²SCAN+rVV10": 6.04, "HSE06-D3(BJ)": 6.89}, "band_edges_from_the_vacuum_eV": {"r²SCAN+rVV10": {"highest_filled": -7.38, "lowest_empty": -1.34}, "HSE06-D3(BJ)": {"highest_filled": -8.05, "lowest_empty": -1.16}}, "dipole_e_Å": 0.12}, {"state": "the leaving gas", "is": "a molecule of C₄H₁₁N", "lengths_Å": {"H102–N128": 1.02}, "stiff_vibrations_per_cm": [1470, 3474], "bonded_neighbours_Å": {"H102": "N128 1.02", "N128": "H102 1.02, C127 1.45, C129 1.45"}, "bader_charges_e": {"H102": 0.33, "N128": -1.04}, "homo_lumo_gap_eV": {"r²SCAN+rVV10": 5.15, "HSE06-D3(BJ)": 5.58}}]}, "structures": {"about": "Positions in Å of the reacting groups and the atoms that hold them, with the vacuum along +z. The slab is periodic in its plane, so two bonded atoms may be printed a cell apart. The minima and saddles are r²SCAN+rVV10's.", "the path's start": "Si74 1.16 10.67 12.38; O98 1.26 11.49 13.75; H102 1.21 11.07 14.71; Si113 -0.52 10.03 16.44; C114 -0.86 8.62 15.27; H115 -0.40 7.67 15.55; H116 -0.57 8.85 14.25; H117 -1.95 8.47 15.26; C118 -0.71 9.46 18.22; H119 -0.01 8.66 18.46; H120 -0.55 10.27 18.92; H121 -1.72 9.07 18.38; C122 -1.73 11.39 16.04; H123 -1.77 12.18 16.79; H124 -2.73 10.95 15.96; H125 -1.50 11.85 15.08; C126 2.57 12.77 16.52; C127 1.24 12.08 16.80; N128 1.12 10.71 16.21; C129 2.29 9.89 16.59; C130 2.27 8.47 16.06; H131 2.46 13.83 16.77; H132 3.38 12.37 17.12; H133 2.85 12.69 15.47; H134 1.08 12.03 17.89; H135 0.43 12.68 16.38; H136 3.18 10.39 16.20; H137 2.40 9.88 17.69; H138 1.53 7.85 16.56; H139 2.06 8.46 14.99; H140 3.25 8.01 16.21", "saddle 1": "Si74 1.14 10.73 12.49; O98 1.19 11.51 13.87; H102 2.69 11.63 15.10; Si113 0.58 11.03 15.99; C114 0.17 9.32 15.34; H115 -0.11 8.65 16.15; H116 0.98 8.86 14.77; H117 -0.68 9.40 14.66; C118 0.40 10.80 17.88; H119 1.03 10.02 18.30; H120 0.57 11.72 18.45; H121 -0.64 10.50 18.07; C122 -0.74 12.33 15.68; H123 -0.35 13.35 15.74; H124 -1.53 12.23 16.42; H125 -1.14 12.18 14.68; C126 3.74 13.76 16.09; C127 2.51 13.03 16.60; N128 2.41 11.62 16.09; C129 3.36 10.73 16.83; C130 3.33 9.29 16.36; H131 3.75 14.76 16.53; H132 4.67 13.26 16.34; H133 3.68 13.89 15.00; H134 2.51 12.96 17.69; H135 1.62 13.57 16.28; H136 4.35 11.16 16.68; H137 3.11 10.81 17.89; H138 2.42 8.78 16.68; H139 3.41 9.22 15.28; H140 4.18 8.76 16.79", "saddle 2": "Si74 1.13 10.58 12.56; O98 1.10 11.08 14.08; H102 2.78 11.97 15.18; Si113 0.31 10.78 15.61; C114 -0.50 9.14 15.13; H115 -1.32 8.92 15.83; H116 0.22 8.33 15.24; H117 -0.90 9.09 14.12; C118 0.43 10.42 17.48; H119 1.07 9.58 17.75; H120 0.73 11.28 18.07; H121 -0.58 10.14 17.78; C122 -0.93 12.20 15.60; H123 -0.46 13.18 15.70; H124 -1.64 12.09 16.42; H125 -1.48 12.16 14.66; C126 3.66 13.96 16.56; C127 2.45 13.09 16.85; N128 2.45 11.81 16.13; C129 3.37 10.83 16.73; C130 3.34 9.49 16.01; H131 3.60 14.89 17.13; H132 4.59 13.46 16.83; H133 3.70 14.22 15.50; H134 2.37 12.87 17.91; H135 1.55 13.64 16.57; H136 4.39 11.23 16.72; H137 3.08 10.71 17.78; H138 2.40 8.96 16.20; H139 3.43 9.61 14.94; H140 4.15 8.85 16.35", "the path's end": "Si74 1.17 10.61 12.39; O98 1.28 11.26 13.86; H102 4.27 13.00 15.82; Si113 1.02 10.68 15.41; C114 -0.41 9.49 15.36; H115 -0.57 9.04 16.34; H116 -0.22 8.68 14.65; H117 -1.34 9.98 15.06; C118 2.57 9.82 15.98; H119 2.93 9.09 15.25; H120 3.36 10.55 16.17; H121 2.39 9.29 16.91; C122 0.67 12.16 16.47; H123 1.56 12.80 16.56; H124 0.41 11.85 17.48; H125 -0.17 12.75 16.09; C126 4.83 15.62 15.49; C127 3.82 14.91 16.38; N128 4.10 13.51 16.68; C129 5.26 13.32 17.55; C130 5.48 11.85 17.84; H131 4.52 16.65 15.29; H132 5.82 15.66 15.94; H133 4.92 15.12 14.53; H134 3.72 15.44 17.34; H135 2.83 14.96 15.91; H136 6.19 13.74 17.12; H137 5.07 13.86 18.48; H138 4.59 11.42 18.31; H139 5.68 11.30 16.92; H140 6.32 11.70 18.51"}, "notes_on_the_results": {"doubts": ["O98–H102 parted between the path's start and intermediate 1, where no saddle was located, so the saddles given are those of other parts of the step."]}, "run_times": ["search for the step's paths with the learned potential PET-MAD and D3(BJ) (140 atoms): 5,092 s on 16 vCPUs (AMD EPYC).", "first guesses at the step's saddles with the learned potential PET-MAD and D3(BJ) (140 atoms): 516 s on 16 vCPUs (AMD EPYC).", "searches for saddles and their ends with a learned potential, and not DFT, 3 runs (140 atoms): 46 to 261 s each on one shared H100.", "turning groups about their bonds, with no energies: 2 s on 4 vCPUs (AMD EPYC).", "relaxations with a learned potential, and not DFT, 2 runs (124 to 140 atoms): 36 to 58 s each on one shared H100.", "checks of the proposed structures with the learned potential PET-MAD and D3(BJ), 2 runs (140 atoms): 116 to 367 s each on 8 vCPUs (AMD EPYC).", "r²SCAN+rVV10 relaxation in our DFT code, with the learned potential PET-MAD choosing the steps, 10 runs (112 to 140 atoms): 40 to 123 s each on 16 vCPUs (AMD EPYC).", "r²SCAN+rVV10 single point in our DFT code, with a search for lower electronic states, 16 runs (112 to 140 atoms): 43 to 121 s each on 16 vCPUs (AMD EPYC).", "r²SCAN+rVV10 relaxation of a molecule in our DFT code, with the learned potential PET-MAD choosing the steps, 3 runs (16 to 28 atoms): 29 to 74 s each on 8 vCPUs (AMD EPYC).", "r²SCAN+rVV10 single point of a molecule in our DFT code, with a search for lower electronic states, 3 runs (16 to 28 atoms): 44 to 54 s each on 8 vCPUs (AMD EPYC).", "r²SCAN+rVV10 search for saddles and their ends in our DFT code, with the learned potential PET-MAD choosing the steps, 2 runs (140 atoms): 1,733 to 1,792 s each on 16 vCPUs (AMD EPYC).", "search for the lowest product with the learned potential PET-MAD and D3(BJ) (140 atoms): 789 s on 16 vCPUs (AMD EPYC).", "rev-vdW-DF2 single point of a molecule in our DFT code, with a search for lower electronic states, 2 runs (16 to 28 atoms): 34 to 60 s each on 8 vCPUs (AMD EPYC).", "RPBE single point of a molecule in our DFT code, with a search for lower electronic states, 2 runs (16 to 28 atoms): 18 to 25 s each on 8 vCPUs (AMD EPYC).", "HSE06-D3(BJ) single point of a molecule in our DFT code, with a search for lower electronic states (28 atoms): 13 s on one H200.", "ωB97M-V single point of a molecule in our DFT code, with a search for lower electronic states (28 atoms): 16 s on one H200.", "HSE06-D3(BJ) single point of a molecule in our DFT code, with a search for lower electronic states (16 atoms): 44 s on 8 vCPUs (AMD EPYC).", "ωB97M-V single point of a molecule in our DFT code, with a search for lower electronic states (16 atoms): 99 s on 8 vCPUs (AMD EPYC).", "rev-vdW-DF2 single point in our DFT code, with a search for lower electronic states (112 atoms): 34 s on 16 vCPUs (AMD EPYC).", "RPBE single point in our DFT code, with a search for lower electronic states (112 atoms): 29 s on 16 vCPUs (AMD EPYC).", "HSE06-D3(BJ) single point in our DFT code, with a search for lower electronic states (112 atoms): 18 s on one H200.", "ωB97M-V single point in our DFT code, with a search for lower electronic states (112 atoms): 29 s on one H200.", "rev-vdW-DF2 single points on 5 structures in our DFT code, with a search for lower electronic states (140 atoms): 278 s on 16 vCPUs (AMD EPYC).", "RPBE single points on 5 structures in our DFT code, with a search for lower electronic states (140 atoms): 189 s on 16 vCPUs (AMD EPYC).", "HSE06-D3(BJ) single points on 5 structures in our DFT code, with a search for lower electronic states (140 atoms): 69 s on one H200.", "ωB97M-V single points on 5 structures in our DFT code, with a search for lower electronic states (140 atoms): 146 s on one H200.", "r²SCAN+rVV10 force constants by finite differences in our DFT code, 6 runs (112 to 140 atoms): 118 to 893 s each on 16 vCPUs (AMD EPYC).", "r²SCAN+rVV10 force constants by finite differences in our DFT code, 2 runs (16 to 28 atoms): 149 to 618 s each on 8 vCPUs (AMD EPYC).", "single points of a molecule or a capped cluster in HSE06-D3(BJ), ωB97M-V, r²SCAN+rVV10, in a triple-zeta basis, in our DFT code, 8 runs (6 to 34 atoms): 4 to 43 s each on 8 vCPUs (AMD EPYC).", "CCSD(T) of a molecule or a capped cluster in a triple-zeta basis, with MP2 in a quadruple-zeta one, in our DFT code, 2 runs (6 to 16 atoms): 5 to 48 s each on 8 vCPUs (AMD EPYC).", "CCSD(T) of a molecule or a capped cluster in a triple-zeta basis, with MP2 in a quadruple-zeta one, in our DFT code, 2 runs (18 to 28 atoms): 46 to 304 s each on 16 vCPUs (AMD EPYC).", "CCSD(T) of a molecule or a capped cluster in a triple-zeta basis, with MP2 in a quadruple-zeta one, in our DFT code, 4 runs (34 atoms): 292 to 356 s each on 32 vCPUs (AMD EPYC)."]}